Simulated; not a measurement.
{"formula": "Ca2RuIrO6", "space_group": "C2/m", "property": "vacancy", "of": {"defect": "Ru vacancy", "charge": 0}, "method": {"name": "r²SCAN supercell, relaxed in a fixed cell", "program": "dft", "known_error": "In 25 pure metals the vacancy's energy was 0.3 eV from the measured one on average and up to 1.1 eV off, and five vacancies other than O's in compounds with a gap were 0.2 to 1.1 eV too low; no alloy or metallic compound was checked, and of magnetic compounds only two oxides, whose O vacancies were 0.3 and 0.9 eV too high."}, "notes": ["It is in an antiferromagnetic supercell of 120 atoms that repeats every 11.8 Å.", "In the compound the chemical potential of Ru is at most its element's, and wherever it is lower, the vacancy costs less by as much.", "Only the neutral defect was calculated, though in a crystal with a gap a charged one may cost less.", "The values leave out spin–orbit coupling.", "The remaining notes are on the crystal's structure and ground state.", "The magnetic orders were compared without spin–orbit coupling, which is strong on Ru and Ir, and can change which is lowest.", "r²SCAN can choose the wrong magnetic order, or give one to a crystal that really has none."], "caution": "The crystal's structure or ground state is in some doubt; see the notes after the results.", "structure": {"cell": {"a": 9.762, "b": 3.158, "c": 7.287, "beta": 90.13}, "sites": [["Ca", "4i", 0.249, 0, 0.7519], ["Ru", "2a", 0, 0, 0], ["Ir", "2c", 0, 0, 0.5], ["O", "4i", 0.0743, 0, 0.2486], ["O", "4i", 0.3736, 0, 0.4517], ["O", "4i", 0.3732, 0, 0.052]], "relaxed_in": "r²SCAN", "starting_structure": "a calculated one, made by putting other elements into a structure from the Materials Project or the Crystallography Open Database and relaxing it with the learned potential PET-OMat"}, "values": {"formation_energy_with_its_atom_put_in_its_element_eV": 2.42, "the_same_with_no_atom_moved_eV": 5.94, "element_as": "hcp Ru (space group P6_3/mmc)", "change_of_net_moment_muB": 6.0}, "ground_state": {"method": "r²SCAN", "program": "dft", "energy_above_hull_meV_per_atom": 6, "magnetic_order": "antiferromagnetic"}, "notes_on_the_results": {"notes": ["Relaxing moves the nearest atoms: 6 O by 0.07 to 0.31 Å outwards.", "The crystal's gap in r²SCAN is 0.16 eV, and the vacancy leaves no level deep in it, and no free electrons or holes.", "A learned potential (PET-OMat) gave DFT its first guess, and found no other low minimum by pushing the atoms around this vacancy. From the undistorted crystal, DFT reached the same energy. Nine further starting structures for DFT had a new bond or two between the vacancy's anions, or one anion moved into the empty site. Those gave no clearly lower form. Also relaxed: the same site from a starting structure with bonded anions, 0.02 eV higher (its largest move is Ca's 0.47 Å and its shortest new contact is Ca–O at 2.75 Å); the same site from a starting structure with an anion in the empty site, 0.41 eV higher (its largest move is Ca's 0.39 Å); the same site from a starting structure with bonded anions, 3.21 eV higher (its largest move is O's 0.61 Å and its shortest new contact is O–O at 1.45 Å); the same site from a starting structure with bonded anions, 6.39 eV higher.", "The remaining notes are on the crystal's structure and ground state.", "In its magnetic order, a distortion strains the crystal by up to 0.5% and shifts atoms by up to 0.02 Å, which is averaged out in the structure that is given.", "Without a U, the gap in r²SCAN of a compound with moments on an open d shell can be several times too narrow."]}, "run_times": {"this_property": ["The learned potential PET-OMat, relaxations of a supercell with a vacancy (119 atoms, 1 defect position): 74 s on 16 vCPUs (AMD EPYC).", "r²SCAN relaxation in a fixed cell, 12 runs (8 k-points, spin-polarised): from 2.5 min (120 atoms, 5 steps) to 21 min (119 atoms, 17 steps) on 16 vCPUs (Intel Xeon), summing to 2.2 h.", "r²SCAN single point, 16 runs (spin-polarised): from 10 s (20 atoms, 48 k-points) to 12 min (119 atoms, 36 k-points) on 16 vCPUs, summing to 56 min.", "Together these used 50 vCPU-hours.", "Its runs, timed or not, include those on the perfect crystal, but not any shared ones behind its element's energy."]}}